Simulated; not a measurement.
{"formula": "SrPdAgGa2", "space_group": "P4/nmm", "property": "relaxed structure and formation energy", "method": {"name": "r²SCAN", "program": "dft", "known_error": "On alloys and other crystals with few anions or none in our tests, it missed measured formation enthalpies by 0.05 eV per atom and volumes by 1.5% on average. Its competing phases and elements may have used any of our builds. Put on one zero, their energies agreed within 0.13 meV per atom in nine of ten, but about one magnetic run in fifty ended in another state."}, "notes": ["A learned potential took the relaxation's first steps, and DFT finished it. No distortion of lower symmetry was looked for, except any that an order of spins or orbitals brings, so the crystal may be unstable against one.", "The hull is built from a list of measured and predicted phases of these elements, in the same method. Most of those were relaxed by a learned potential and then loosely by DFT, which in a few left the potential's cell as it was.", "In our tests the cohesive energies of 22 transition metals missed by 0.4 eV per atom on average, and a compound carries its elements' errors in proportion.", "The states at the Fermi level are averaged over about 0.1 eV.", "A label such as Ga1 counts that element's sites, in the structure's order.", "The formation energy is relative to fcc Sr (ferromagnetic in r²SCAN, unlike the real metal; the moments lower that metal by about 8 meV per Sr atom), fcc Pd (ferromagnetic in r²SCAN, unlike the real metal; the moments lower that metal by about 10 meV per Pd atom), fcc Ag and α-Ga.", "Our list of phases has no other structure of this formula, so none was compared."], "values": {"formation_energy_eV_per_atom": -0.523, "energy_above_hull_meV_per_atom": 51, "cohesive_energy_eV_per_atom": 3.41, "band_gap_eV": 0.0, "states_at_fermi_level_per_eV_per_atom": 0.49, "unenhanced_sommerfeld_coefficient_mJ_per_K2_per_mol_of_atoms": 1.14, "density_g_per_cm3": 6.99, "volume_Å3_per_atom": 20.97, "magnetic_order": "none", "dimensions_of_bonding": 3, "is_polar": false, "nearest_neighbours_Å": {"Pd–Ga": 2.51, "Ag–Ga": 2.66, "Sr–Ag": 3.36}, "neighbours": {"Sr": "4 Ag at 3.36 Å, 4 Pd at 3.42 Å and 8 Ga (4 at 3.43 and 4 at 3.53 Å)", "Pd": "4 Ga at 2.51 Å, 4 Pd at 3.13 Å and 4 Sr at 3.42 Å", "Ag": "5 Ga (1 at 2.66 and 4 at 2.68 Å) and 4 Sr at 3.36 Å", "Ga1": "4 Ag at 2.68 Å, 4 Ga at 3.13 Å and 4 Sr at 3.53 Å [distorted cuboctahedron]", "Ga2": "4 Pd at 2.51 Å, 1 Ag at 2.66 Å and 4 Sr at 3.43 Å"}, "lowest_mixture_of_other_formulas": [{"formula": "SrPdGa3", "space_group": "Cmcm", "share_of_atoms": 0.4, "formation_energy_eV_per_atom": -0.659, "structure_is_from": "the Materials Project"}, {"formula": "SrAg5", "space_group": "P6/mmm", "share_of_atoms": 0.24, "formation_energy_eV_per_atom": -0.181, "structure_is_from": "the Materials Project"}, {"formula": "SrPd3Ga2", "space_group": "P6/mmm", "share_of_atoms": 0.24, "formation_energy_eV_per_atom": -0.812, "structure_is_from": "OQMD"}, {"formula": "SrGa2", "space_group": "P6/mmm", "share_of_atoms": 0.12, "formation_energy_eV_per_atom": -0.602, "structure_is_from": "the Materials Project"}], "energy_above_that_mixture_meV_per_atom": 51}, "structure": {"origin_choice": 2, "cell": {"a": 4.422, "c": 10.727}, "sites": [["Sr", "2c", 0.25, 0.25, 0.2433], ["Pd", "2a", 0.75, 0.25, 0], ["Ag", "2c", 0.25, 0.25, 0.6411], ["Ga", "2b", 0.75, 0.25, 0.5], ["Ga", "2c", 0.25, 0.25, 0.8889]], "relaxed_in": "r²SCAN", "before_relaxation": {"source": "a calculated one from the Open Quantum Materials Database", "space_group": "P4/nmm", "origin_choice": 2, "cell": {"a": 4.505, "c": 10.666}, "sites": [["Sr", "2c", 0.25, 0.25, 0.241], ["Pd", "2a", 0.75, 0.25, 0], ["Ag", "2c", 0.25, 0.25, 0.6413], ["Ga", "2b", 0.75, 0.25, 0.5], ["Ga", "2c", 0.25, 0.25, 0.89]]}}, "notes_on_the_results": {"notes": ["No lower state came from starting with parallel spins."]}, "run_times": {"relaxation_and_ground_state": ["The learned potential PET-MAD, first guess at the structure, which DFT may not use (10 atoms): 12 s on 4 vCPUs (AMD EPYC).", "r²SCAN single point, 5 runs (10 atoms): from 11 s (144 k-points, light settings) to 21 s (432 k-points) on 4 vCPUs (AMD EPYC), summing to 80 s.", "r²SCAN relaxation (10 atoms, 192 k-points, 6 steps): 14 s on 16 vCPUs (AMD EPYC).", "r²SCAN single point with band energies (10 atoms, 256 k-points, bands at 121 k-points): 10 s on 16 vCPUs (AMD EPYC).", "Together these used 13 vCPU-minutes."]}}